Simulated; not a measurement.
{"formula": "CuZn2F8", "space_group": "P-1", "property": "altermagnetism and spin splitting", "method": {"name": "r²SCAN+rVV10", "program": "dft", "known_error": "Its classing of a given order agreed with a second analysis for all 137 antiferromagnets in our tests, so it is as sure as the calculated order and structure."}, "notes": ["In the calculated order, spins are opposed in all of the Cu–Cu pairs at 4.15 Å and in none at 5.19 Å. The real crystal's pattern can be another.", "The remaining notes are on the crystal's structure and ground state.", "Without a U, the gap in r²SCAN+rVV10 of a compound with moments on an open d shell can be several times too narrow.", "r²SCAN+rVV10 can choose the wrong magnetic order, or give one to a crystal that really has none."], "caution": "The crystal's structure or ground state is in some doubt; see the notes after the results.", "values": {"is_altermagnet": false, "largest_spin_moment_within_a_sphere_μB": 0.57}, "structure": {"cell": {"a": 4.153, "b": 5.193, "c": 6.357, "alpha": 80.45, "beta": 67.91, "gamma": 82.72}, "sites": [["Cu", "1a", 0, 0, 0], ["Zn", "2i", 0.157, 0.5391, 0.7026], ["F", "2i", 0.2105, 0.6533, 0.0269], ["F", "2i", -0.0215, 0.9072, 0.7414], ["F", "2i", 0.319, 0.4128, 0.4058], ["F", "2i", 0.3775, 0.1563, 0.8224]], "relaxed_in": "r²SCAN+rVV10", "starting_structure": "a calculated one from the Alexandria database"}, "ground_state": {"method": "r²SCAN+rVV10", "program": "dft", "energy_above_hull_meV_per_atom": 114, "magnetic_order": "antiferromagnetic"}, "notes_on_the_results": {"notes": ["It isn't an altermagnet, since a translation takes one spin's atoms to the other's, which makes the two spins' bands the same at every k-point. None of the orders that were searched is one.", "The remaining notes are on the crystal's structure and ground state.", "The crystal's relaxation moved far from the starting structure.", "The crystal's strongest bonds, judged by their lengths, formed layers before its relaxation, and now form a three-dimensional network."]}}